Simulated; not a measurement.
{"formula": "Rb2CuClF3", "space_group": "Aea2", "property": "relaxed structure and formation energy", "method": {"name": "r²SCAN", "program": "dft", "known_error": "On oxides and halides in our tests, it missed measured formation enthalpies by 0.07 eV per atom and volumes by 1% on average. Its competing phases and elements may have used any of our builds. Put on one zero, their energies agreed within 0.13 meV per atom in nine of ten, but about one magnetic run in fifty ended in another state."}, "notes": ["The hull is built from a list of measured and predicted phases of these elements, in the same method. Most of those were relaxed by a learned potential and then loosely by DFT, which in a few left the potential's cell as it was.", "In our tests the cohesive energies of 22 transition metals missed by 0.4 eV per atom on average, and a compound carries its elements' errors in proportion.", "A label such as Rb1 counts that element's sites, in the structure's order.", "The formation energy is relative to bcc Rb, fcc Cu, Cl₂ molecules and F₂ molecules.", "Our list of phases has no other structure of this formula, so none was compared.", "r²SCAN can choose the wrong magnetic order, or give one to a crystal that really has none."], "caution": "Some of these results are doubtful; see the notes after them.", "structure": {"cell": {"a": 6.285, "b": 6.285, "c": 14.673}, "sites": [["Rb", "4a", 0, 0, 0], ["Rb", "4a", 0, 0, 0.2517], ["Cu", "4a", 0, 0, 0.6217], ["Cl", "4a", 0, 0, 0.7809], ["F", "4a", 0, 0, 0.4925], ["F", "8b", 0.2138, 0.2138, 0.6229]], "relaxed_in": "r²SCAN", "before_relaxation": {"source": "a calculated one, made by putting other elements into a structure from the Materials Project or the Crystallography Open Database and relaxing it with the learned potential PET-OMat", "space_group": "Aea2", "cell": {"a": 6.478, "b": 6.478, "c": 14.411}, "sites": [["Rb", "4a", 0, 0, 0], ["Rb", "4a", 0, 0, 0.2612], ["Cu", "4a", 0, 0, 0.6172], ["Cl", "4a", 0, 0, 0.7787], ["F", "4a", 0, 0, 0.4829], ["F", "8b", 0.2093, 0.2094, 0.6193]]}}, "values": {"formation_energy_eV_per_atom": -2.299, "energy_above_hull_meV_per_atom": 36, "cohesive_energy_eV_per_atom": 3.63, "band_gap_eV": 2.02, "gap_is_direct": false, "least_direct_gap_eV": 2.05, "density_g_per_cm3": 3.75, "volume_Å3_per_atom": 20.7, "magnetic_order": "ferromagnetic", "kind_of_order_is_decided_in_this_method": false, "net_moment_μB_per_formula_unit": 1.0, "dimensions_of_bonding": 3, "is_polar": true, "nearest_neighbours_Å": {"Cu–F": 1.9, "Cu–Cl": 2.34, "Rb–F": 2.88}, "neighbours": {"Rb1": "8 F (4 at 2.88 and 4 at 3.14 Å) and 1 Cl at 3.22 Å", "Rb2": "5 F (4 at 2.93 and 1 at 3.53 Å) and 4 Cl at 3.17 Å", "Cu": "5 F (3 at 1.90 and 2 at 2.54 Å) and 1 Cl at 2.34 Å [CuF₃Cl square]", "Cl": "1 Cu at 2.34 Å and 5 Rb (4 at 3.17 and 1 at 3.22 Å)", "F1": "1 Cu at 1.90 Å and 5 Rb (4 at 3.14 and 1 at 3.53 Å)", "F2": "2 Cu at 1.90 and 2.54 Å (179° apart) and 4 Rb (2 at 2.88 and 2 at 2.93 Å)"}, "shortest_distances_of_other_pairs_Å": {"Rb–Cu": 3.61, "Rb–Rb": 3.69}, "lowest_mixture_of_other_formulas": [{"formula": "RbCuF3", "space_group": "I4/mcm", "share_of_atoms": 0.714, "formation_energy_eV_per_atom": -2.38, "structure_is_from": "the Materials Project"}, {"formula": "RbCl", "space_group": "Fm-3m", "share_of_atoms": 0.286, "formation_energy_eV_per_atom": -2.225, "structure_is_from": "the Materials Project"}], "energy_above_that_mixture_meV_per_atom": 36}, "notes_on_the_results": {"notes": ["DFT reaches this structure both by itself and after a learned potential has taken the relaxation's first steps. No distortion of lower symmetry was looked for, except any that an order of spins or orbitals brings, so the crystal may be unstable against one.", "Through its 1 Cl and 5 F, Cu shares corners with 4 Cu (Cu–F–Cu 179°). That count leaves out Rb.", "The magnetic order is undecided, since the lowest states are too close to rank with confidence.", "The band gap runs from the top of the valence bands at the zone-boundary point k = (0, 0, 1) in the majority spin to the bottom of the conduction bands at a point near k = (0, 0.53, 0) in the other. The least direct gap within one spin lies at a point near k = (0, 0.33, 1). Here k is in the reciprocal axes of the conventional cell.", "Without a U, the gap in r²SCAN of a compound with moments on an open d shell can be several times too narrow."]}, "run_times": {"relaxation_and_ground_state": ["The learned potential PET-MAD, first guess at the structure, which DFT may not use (14 atoms): 15 s on 4 vCPUs (Intel Xeon).", "r²SCAN single point, 11 runs: from 10 s (14 atoms, 32 k-points, spin-polarised, light settings) to 37 s (14 atoms, 36 k-points, spin-polarised) on 4 vCPUs, summing to 3.5 min.", "r²SCAN single point, 7 runs (spin-polarised): from 6 s to 20 s (both of those: 28 atoms, 24 k-points, light settings) on 16 vCPUs, summing to 97 s.", "r²SCAN relaxation, 2 runs (14 atoms, spin-polarised, 5 steps): 13 s (36 k-points) and 18 s (3×3×3 k-mesh) on 16 vCPUs (Intel Xeon).", "r²SCAN single point with band energies, 3 runs (14 atoms, 144 k-points, spin-polarised): from 14 s (bands at 65 k-points) to 28 s (bands at 15 k-points) on 16 vCPUs, summing to 57 s.", "Together these used 65 vCPU-minutes."]}}